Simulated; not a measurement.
{"formula": "Sr3ZnAl3Ge2", "space_group": "P-62m", "property": "plasma frequency and Fermi velocity", "method": {"name": "r²SCAN", "program": "The DFT code and BoltzTraP2 26.3.1", "known_error": "In our tests on 28 metals, its plasma frequencies missed the measured ones by 13% in the median and were mostly too high, most of all in the magnets Fe and FeSn, at 1.7 and 2.6 times the measured."}, "notes": ["BoltzTraP2 interpolated the bands from 231 irreducible k-points. The sums over the Fermi surface are at 300 K, without spin–orbit coupling. The plasma frequency is Drude's, unscreened. All electrons are taken to have one mean free path λ, which isn't calculated. Correlations that make electrons heavier are left out."], "structure": {"cell": {"a": 7.324, "c": 4.587}, "sites": [["Sr", "3f", 0.4194, 0, 0], ["Zn", "1a", 0, 0, 0], ["Al", "3g", 0.7652, 0, 0.5], ["Ge", "2d", "1/3", "2/3", 0.5]], "relaxed_in": "r²SCAN", "starting_structure": "a calculated one from the Alexandria database"}, "values": {"plasma_frequency_eV": 2.94, "rms_fermi_velocity_1e5_m_per_s": 4.63, "resistivity_times_mean_free_path_1e-16_ohm_m2": 28.9, "lowest_plasma_frequency_eV": 2.82, "highest_plasma_frequency_eV": 3.16, "resistivity_times_mean_free_path_along_best_axis_1e-16_ohm_m2": 24.8, "resistivity_times_mean_free_path_along_worst_axis_1e-16_ohm_m2": 31.6}, "ground_state": {"method": "r²SCAN", "program": "dft", "energy_above_hull_meV_per_atom": 109, "magnetic_order": "none"}, "notes_on_the_results": {"notes": ["The plasma frequency is 2.82 eV in the ab plane and 3.16 along c, with a root mean square of 2.94. On their own k-mesh, these sums have 0.37 states per eV and atom at the Fermi level.", "The resistivity times λ is 31.6 × 10⁻¹⁶ Ω m² in the ab plane and 24.8 along c, with a harmonic mean of 28.9."]}, "run_times": {"this_property": ["r²SCAN single point with band energies, 2 runs (9 atoms, 243 k-points): 23 s (bands at 48 k-points) and 29 s (bands at 96 k-points) on 4 vCPUs (AMD EPYC).", "r²SCAN single point with band energies, 3 runs (9 atoms, 243 k-points): from 9 s (bands at 231 k-points) to 19 s (bands at 320 k-points) on 16 vCPUs, summing to 46 s.", "BoltzTraP2, band interpolation and Boltzmann transport, 3 runs (9 atoms): from 6 s (5 bands, 48 irreducible k-points) to 9 s (6 bands, 96 irreducible k-points) on 4 vCPUs (AMD EPYC), summing to 21 s.", "Together these used 17 vCPU-minutes."]}}